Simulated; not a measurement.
{"formula": "Sn4(C2O4)(PO4)2", "space_group": "P2_1/c", "property": "core-level shift in X-ray photoemission", "of": {"line": "C 1s", "reference": "graphite, in space group 194"}, "method": {"name": "r²SCAN without spin–orbit coupling, with a core electron taken out of one atom in a supercell of 160 atoms, and the valence electrons relaxed (ΔSCF). Our own script subtracts the reference crystal's result", "program": "VASP 6.6.1, with our DFT code and pydefect 0.10.1 for a charged supercell's images", "known_error": "In our tests on 16 lines of oxides with a gap, 11 shifts were 0.4 to 1.5 eV above the measured ones, by 1.1 on average, and the others, which were Ti's and those of the narrow-gap Bi₂O₂Se, were up to 0.8 below them."}, "notes": ["The hole leaves the supercell charged. The screening part includes a correction of +0.34 eV for its periodic images, with the electrons' permittivity of 3.2 to 3.8 that our DFT code gives in r²SCAN.", "Counted from the valence band's top, as the known error's measurements of such crystals are too, a shift tells as much of that top as of the atom's charge. Counted from the Fermi level, as most spectra are, the line would lie higher by up to that top's real distance from the conduction band. The top is r²SCAN's, whose error differs between kinds of state, so a small shift between two crystals with unlike tops may be the functional's.", "A positive shift is a higher binding energy than the reference's. The initial-state part is from the level's depth in the ground state, and the screening part is positive where the hole is screened less well than in the reference. Satellites, vibrations and surfaces are left out.", "The level's depth is from the crystal's own cell, and the screening part from two runs of the supercell with the same settings, with the hole and without. There the hole's atom is a species of its own, and the others may have softer PAW files.", "The reference was calculated at its measured structure.", "The remaining notes are on the crystal's structure and ground state.", "The gap in r²SCAN is typically 20 to 30% too narrow, by our tests."], "caution": "Some of these results are doubtful; see the notes after them.", "structure": {"cell": {"a": 4.753, "b": 5.899, "c": 22.227, "beta": 96.16}, "sites": [["Sn", "4e", 0.2309, 0.128, 0.0682], ["Sn", "4e", 0.2512, 0.6589, 0.183], ["C", "4e", 0.4382, 0.5858, 0.0213], ["P", "4e", 0.2242, 0.7322, 0.8268], ["O", "4e", 0.0904, 0.1841, 0.6627], ["O", "4e", 0.2415, 0.5928, 0.2764], ["O", "4e", 0.2663, 0.5121, 0.0558], ["O", "4e", 0.348, 0.5018, 0.8109], ["O", "4e", 0.3648, 0.6692, 0.3867], ["O", "4e", 0.4828, 0.2132, 0.982]], "relaxed_in": "r²SCAN", "starting_structure": "a calculated one from the Materials Project"}, "values": {"binding_energy_from_the_valence_band_top_eV": 287.2, "binding_energy_shift_eV": 2.8, "initial_state_part_eV": 1.87, "screening_part_eV": 0.93, "counted_from": "the valence band's top", "reference_counted_from": "the Fermi level"}, "ground_state": {"method": "r²SCAN", "program": "our DFT code", "energy_above_hull_meV_per_atom": 112, "magnetic_order": "none"}, "notes_on_the_results": {"notes": ["In r²SCAN, whose gaps are usually too narrow, the hole pulls an empty level down to the valence band, and 0.3 electrons fall into it. That makes the energy less sure than usual. If a real hole does so too, its line has satellites, and this is the energy of its best screened part."]}, "run_times": {"this_property": ["Our DFT code, r²SCAN DFPT permittivity and Born charges with their ground state (40 atoms, 30 k-points, further k-points of its own for the field's response): 56 s on 16 vCPUs (AMD EPYC).", "pydefect, image-charge correction: 2 s on 4 vCPUs (AMD EPYC).", "Its runs, timed or not, include those on its reference."]}}